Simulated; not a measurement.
{"formula": "K2BaMnV2O8", "space_group": "P-3m1", "property": "magnetic ground state among collinear orders", "method": {"name": "r²SCAN+U (U = 1.7 eV on Mn and 1 eV on V)", "program": "dft", "known_error": "On oxides and halides with a U in our tests, it told rightly whether a magnet has a net moment or is an antiferromagnet in 158 of 184, missed measured ordered moments by 0.3 μB on average, and gave an order to 10 of 11 that really have none. Its competing phases and elements may have used one too. Put on one zero, their energies agreed within 0.13 meV per atom in nine of ten, but about one magnetic run in fifty ended in another state."}, "notes": ["The moments are spins alone, and a site's is that within a sphere whose radius is about 0.4 of its atom's shortest bond.", "In our tests on oxides of divalent Mn or Ni, the gap in r²SCAN with a U was mostly too narrow, by up to 1.8 eV."], "caution": "Some of these results are doubtful; see the notes after them.", "structure": {"cell": {"a": 5.707, "c": 7.367}, "sites": [["K", "2d", "1/3", "2/3", 0.3442], ["Ba", "1a", 0, 0, 0], ["Mn", "1b", 0, 0, 0.5], ["V", "2d", "1/3", "2/3", 0.7695], ["O", "2d", "1/3", "2/3", 0.9968], ["O", "6i", 0.1697, 0.8303, 0.6877]], "relaxed_in": "r²SCAN+U (U = 1.7 eV on Mn and 1 eV on V)", "starting_structure": "a measured one from the Crystallography Open Database"}, "values": {"magnetic_order": "ferromagnetic", "kind_of_order_is_decided_in_this_method": false, "net_moment_μB_per_formula_unit": 5.0, "magnetisation_T": 0.28, "site_moments_μB": {"Mn": 4.23, "V": 0.07}, "list_of_orders": [{"order": "spins opposed in none of the Mn–Mn pairs at 5.71 Å and all at 7.37 Å", "energy_meV_per_magnetic_atom": 0.0}, {"order": "parallel spins", "energy_meV_per_magnetic_atom": 0}, {"order": "spins opposed in 2/3 of the Mn–Mn pairs at 5.71 Å and all at 7.37 Å", "energy_meV_per_magnetic_atom": 1.5}, {"order": "spins opposed in 2/3 of the Mn–Mn pairs at 5.71 Å and half at 7.37 Å", "energy_meV_per_magnetic_atom": 1.5}]}, "ground_state": {"method": "r²SCAN+U", "program": "dft", "energy_above_hull_meV_per_atom": 0}, "notes_on_the_results": {"notes": ["By their coarse meshes of k-points, the list's energies can be several meV off.", "The magnetic order is undecided, since the lowest states are too close to rank with confidence. One of them has opposed spins and no net moment, and the values are for another.", "This is the lowest state found from five collinear starts. The list's distances and energies, per Mn, are from rougher runs with fewer k-points, on the structure relaxed from parallel spins. With the full k-points, and relaxed only where that promised a gain, the best other state lies within 0.1 meV per Mn of it. The gap depends on the order: in r²SCAN+U and on the same k-points, another state, with opposed spins and no net moment, has a gap that is 0.05 eV wider. The list leaves out further states, from +1.5 up."]}}